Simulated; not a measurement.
{"property": "core-level binding energies and their shifts (XPS)", "surface": "bare InP(110)", "species": "What this step leaves on the surface.", "step": "Dissociative adsorption, on bare InP(110): ZnEt₂ dissociates at its bond to Et", "equation": "ZnEt₂ → ZnEt* + Et*", "notation": "A star marks what is bound to the surface. Et is ethyl.", "molecules": ["ZnEt₂, diethylzinc (DEZ)"], "structure_from": "r²SCAN+rVV10 in our DFT code relaxed it, after a search with a learned potential. In that functional the step's energy is -1.55 eV, where a negative one is downhill. That doesn't show that the step occurs, and the product may have lower forms.", "series": ["Core levels after a step on several surfaces: ZnEt₂ dissociates at its bond to Et, changing the surface"], "slab": "The slab was cut from the bulk crystal, with 5 atomic layers and a bare, relaxed back. The lowest 2 are held. Here its cell has 30 In, 30 P, Zn, 4 C and 10 H in all, on 1.47 nm², which makes 0.68 of the added species per nm².", "definition": "A binding energy is the energy that takes one electron out of that atom's core shell, with the other electrons relaxed and the nuclei held, as in the main line of an X-ray photoelectron spectrum (XPS). It counts from the clean face's vacuum level, with the substrate's own lines held where they are on the clean face, as spectra are aligned in practice. A measured spectrum counts from the sample's Fermi level, and so lies several eV lower, so it's the distances between the lines here, the substrate's included, that compare with one. A shift is this line less the other, so that a positive one is a higher binding energy. Its initial-state part is the change in the depth of the shell's Kohn–Sham level without a hole, and its final-state part is the rest, which is negative where the hole is better screened. Satellites, multiplets and vibrations are left out.", "method": "Plane-wave PAW DFT in VASP 6.6.1, in r²SCAN, HSE06 and PBEsol, all on that one structure, with a cutoff of 450 eV, real-space projectors, Gaussian smearing of 0.05 eV, a shifted 2×2 mesh, and the Coulomb kernel cut off across the vacuum. The PAW files are In_d, P_GW, Zn, C and H. Each energy is the difference of two self-consistent total energies, with and without the hole (ΔSCF). The hole is spherical and has no spin, and the rest of the core is frozen. The runs have no spin. The electron leaves the slab. Our own classical correction turns the thin slab, with a hole in every cell, into a thick solid with one hole. It treats the hole as a charge in a layered dielectric (after Komsa and Pasquarello, Phys. Rev. Lett. 110, 095505, 2013), whose permittivity is the slab's own answer to a field in r²SCAN. With a hole the bands' fillings are held, with few or no empty bands, so VASP's warnings of too few bands and of their order are expected. The energy is minimised until a step gains under 3 meV, or for at most 16 steps (twice, if those still gain over 30), in PBEsol from the ground state's orbitals, and then in each other functional from the last one's. That aims at the state which grows out of the ground state, though where the hole pulls an empty level down, electrons can drift into it. HSE06 took one point of that mesh, plus r²SCAN's change from there to the whole mesh. Charges are Bader's, from critic2, and count the hole's own. They're only a rough guide to a shift, since a hole makes its atom's basin swell, and the border between two atoms of one element moves easily. So a species' gain of Bader electrons overstates what the hole draws from the slab, most of all where its atom is bonded to the surface. A bond here is a distance within about 0.4 Å of the sum of two covalent radii.", "scale": "The calculation gives only differences, so each functional is made to match one measured line of each element, which no shift depends on: Zn 2p3/2 at 1021.8 eV from the Fermi level in zinc (as given by the X-Ray Data Booklet), with HSE06 made to match r²SCAN on ZnMe2 gas instead; C 1s at 290.84 eV in CH4 gas (as given by Wang and Chong, 2025); In 3d5/2 at 443.9 eV from the Fermi level in indium (as given by the X-Ray Data Booklet), with HSE06 made to match r²SCAN on InMe3 gas instead; P 2p3/2 at 137.04 eV in PH3 gas (our estimate from the 136.87 eV of Perry et al., 1974, on a later calibration). ", "known_errors": "Our lab check was on bare and ended faces of Si, Ge, diamond and SiC, small organic molecules on Si and Ge, and bare III–V faces. r²SCAN missed 31 measured shifts between two lines of one element in one sample by 0.12 eV on average, or 25% of their mean size (HSE06 by 0.12 eV and PBEsol by 0.14 eV), and by 0.6 at most, and had the right sign in 24 of the 25 of 0.2 eV or more. It missed 6 distances between lines of unlike elements by 0.17 eV on average, or 0.06% (HSE06 by 0.16 eV and PBEsol by 0.24 eV), and by 0.3 at most. In a change of those from one species or surface to another it missed by 0.23 eV, or 25% of the changes' mean size. That met our own marks. It had no case like this one, with such a species on this sort of substrate, so these values' errors may be larger. The scale of Zn and In is set in a metallic crystal, and carries over to other materials less well. On such scales r²SCAN's binding energies of gases were off from measurements by -0.1 to +0.1 eV for Sn, -1.2 to -0.3 eV for Ti, -1.1 to -0.3 eV for Cr, +0.3 to +0.4 eV for Fe and +0.2 to +0.9 eV for Co (at most 0.3%), and no other element was tested. A distance between such a line and another element's has that error too, and shifts between like compounds should be surer. On the molecules by which we chose the PAW files, r²SCAN's shifts differed on average from those of all-electron PySCF, whose whole core relaxes, by 0.14 eV for Zn (6%; 3 molecules; 0.29 eV in the final-state part alone), 0.05 eV for C (1%; 10 molecules; 0.03 eV in the final-state part alone), 0.04 eV for In (2%; 3 molecules; 0.08 eV in the final-state part alone) and 0.25 eV for P (7%; 6 molecules; 0.10 eV in the final-state part alone). In tests on a few insulators and semiconductors, a line moved by 0.03 eV on average and 0.16 at most with the holes twice as far apart, at the same coverage (21 holes, in PBEsol); by 0.03 eV on average and 0.10 at most with a thicker slab (9 holes, in PBEsol); by 0.01 eV on average and 0.08 at most with a finer k-mesh (15 holes, in PBEsol); by 0.03 eV on average and 0.13 at most with a cutoff of 600 eV and exact projectors (9 holes, in r²SCAN). Between our thin slabs of one compound, the distance of the substrate's own lines from each other varies by up to about 0.4 eV (0.7 in SrTiO₃). No shift of a surface species from a free molecule was checked against measurements, and such a one also has the error of the face's vacuum level. The lines are for this coverage, and include the field of the species in the other cells. In three PBEsol tests outside metals, a quarter of the coverage moved a line by 0.14 to 0.37 eV, or 14 to 27% of the species' change to the vacuum level. A line also depends on its structure: bonds 0.02 Å shorter moved one molecule's Hf 4f by 0.22 eV.", "substrate": {"about": "Its own lines are of a hole on one atom near the clean slab's middle, which is only 4 Å under its outermost atoms, moved by their initial-state shifts to the mean of that element's atoms there.", "binding_energy_eV": {"In 3d5/2": {"r²SCAN": 449.21, "HSE06": 449.18, "PBEsol": 449.12}, "P 2p3/2": {"r²SCAN": 133.32, "HSE06": 133.34, "PBEsol": 133.51}}, "electronic_permittivity_in_the_slab's_middle_in_r²SCAN": 10.1, "change_of_the_vacuum_level_from_the_clean_face's_in_r²SCAN_eV": -0.32}, "lines": [{"line": "Zn 2p3/2", "atom": "Zn1", "which_is": "Zn in C2H5Zn, bonded to C, and to P of the surface", "atoms_like_it_with_itself": 1, "bond_lengths_ang": {"C": [1.94], "surface P": [2.24]}, "height_over_the_clean_face's_outermost_heavy_atom_ang": 1.0, "binding_energy_eV": {"r²SCAN": 1027.53, "HSE06": 1027.52, "PBEsol": 1027.36}, "shifts": [{"from": "free ZnEt2's Zn bonded to 2 C", "eV": {"r²SCAN": -0.89, "HSE06": -0.89, "PBEsol": -1.01}, "initial-state_part_in_r²SCAN_eV": 1.2, "final-state_part_in_r²SCAN_eV": -2.09}], "in_r²SCAN": {"bader_charge_without_and_with_the_hole_e": [0.66, 1.07], "species'_gain_of_bader_electrons_with_the_hole": 0.41, "correction_for_the_hole's_images_already_included_eV": 2.17}}, {"line": "C 1s", "atom": "C2", "which_is": "C in C2H5, bonded to 2 H and C, and to In of the surface", "atoms_like_it_with_itself": 1, "bond_lengths_ang": {"H": [1.09, 1.09], "C": [1.52], "surface In": [2.19]}, "height_over_the_clean_face's_outermost_heavy_atom_ang": 1.7, "binding_energy_eV": {"r²SCAN": 288.1, "HSE06": 288.09, "PBEsol": 288.23}, "shifts": [{"from": "free ZnEt2's C bonded to 2 H, C and Zn", "eV": {"r²SCAN": -1.36, "HSE06": -1.38, "PBEsol": -1.38}, "initial-state_part_in_r²SCAN_eV": 0.66, "final-state_part_in_r²SCAN_eV": -2.02}], "in_r²SCAN": {"bader_charge_without_and_with_the_hole_e": [-0.3, -1.15], "species'_gain_of_bader_electrons_with_the_hole": 0.44, "correction_for_the_hole's_images_already_included_eV": 2.28}}, {"line": "C 1s", "atom": "C3", "which_is": "C in C2H5Zn, bonded to 2 H, C and Zn", "atoms_like_it_with_itself": 1, "bond_lengths_ang": {"H": [1.1, 1.1], "C": [1.53], "Zn": [1.94]}, "height_over_the_clean_face's_outermost_heavy_atom_ang": 2.2, "binding_energy_eV": {"r²SCAN": 288.84, "HSE06": 288.82, "PBEsol": 288.91}, "shifts": [{"from": "free ZnEt2's C bonded to 2 H, C and Zn", "eV": {"r²SCAN": -0.62, "HSE06": -0.65, "PBEsol": -0.71}, "initial-state_part_in_r²SCAN_eV": 1.17, "final-state_part_in_r²SCAN_eV": -1.79}], "in_r²SCAN": {"bader_charge_without_and_with_the_hole_e": [-0.24, -1.12], "species'_gain_of_bader_electrons_with_the_hole": 0.33, "correction_for_the_hole's_images_already_included_eV": 2.38}}, {"line": "C 1s", "atom": "C4", "which_is": "C in C2H5, bonded to 3 H and C", "atoms_like_it_with_itself": 1, "bond_lengths_ang": {"H": [1.09, 1.09, 1.1], "C": [1.52]}, "height_over_the_clean_face's_outermost_heavy_atom_ang": 2.2, "binding_energy_eV": {"r²SCAN": 289.23, "HSE06": 289.2, "PBEsol": 289.23}, "shifts": [{"from": "free ZnEt2's C bonded to 3 H and C", "eV": {"r²SCAN": -1.13, "HSE06": -1.17, "PBEsol": -1.18}, "initial-state_part_in_r²SCAN_eV": 0.48, "final-state_part_in_r²SCAN_eV": -1.61}], "in_r²SCAN": {"bader_charge_without_and_with_the_hole_e": [0.01, -1.09], "species'_gain_of_bader_electrons_with_the_hole": 0.24, "correction_for_the_hole's_images_already_included_eV": 2.42}}, {"line": "C 1s", "atom": "C5", "which_is": "C in C2H5Zn, bonded to 3 H and C", "atoms_like_it_with_itself": 1, "bond_lengths_ang": {"H": [1.09, 1.09, 1.09], "C": [1.53]}, "height_over_the_clean_face's_outermost_heavy_atom_ang": 3.0, "binding_energy_eV": {"r²SCAN": 289.64, "HSE06": 289.62, "PBEsol": 289.62}, "shifts": [{"from": "free ZnEt2's C bonded to 3 H and C", "eV": {"r²SCAN": -0.73, "HSE06": -0.76, "PBEsol": -0.79}, "initial-state_part_in_r²SCAN_eV": 0.69, "final-state_part_in_r²SCAN_eV": -1.42}], "in_r²SCAN": {"bader_charge_without_and_with_the_hole_e": [0.11, -1.09], "species'_gain_of_bader_electrons_with_the_hole": 0.22, "correction_for_the_hole's_images_already_included_eV": 2.58}}, {"line": "In 3d5/2", "atom": "In6", "which_is": "surface In bonded to 3 P, and to C of the species", "atoms_like_it_with_itself": 1, "bond_lengths_ang": {"P": [2.55, 2.6, 2.7], "species C": [2.19]}, "height_over_the_clean_face's_outermost_heavy_atom_ang": 0.0, "binding_energy_eV": {"r²SCAN": 448.88, "HSE06": 448.85, "PBEsol": 448.83}, "shifts": [{"from": "the substrate's own line", "eV": {"r²SCAN": -0.33, "HSE06": -0.33, "PBEsol": -0.29}, "initial-state_part_in_r²SCAN_eV": -0.59, "final-state_part_in_r²SCAN_eV": 0.26}], "in_r²SCAN": {"bader_charge_without_and_with_the_hole_e": [1.0, 1.19], "correction_for_the_hole's_images_already_included_eV": 2.09}}, {"line": "P 2p3/2", "atom": "P7", "which_is": "surface P bonded to 3 In, and to Zn of the species", "atoms_like_it_with_itself": 1, "bond_lengths_ang": {"In": [2.52, 2.56, 2.7], "species Zn": [2.24]}, "height_over_the_clean_face's_outermost_heavy_atom_ang": -0.3, "binding_energy_eV": {"r²SCAN": 133.49, "HSE06": 133.5, "PBEsol": 133.66}, "shifts": [{"from": "the substrate's own line", "eV": {"r²SCAN": 0.17, "HSE06": 0.16, "PBEsol": 0.16}, "initial-state_part_in_r²SCAN_eV": -0.06, "final-state_part_in_r²SCAN_eV": 0.23}], "in_r²SCAN": {"bader_charge_without_and_with_the_hole_e": [-0.91, -0.92], "correction_for_the_hole's_images_already_included_eV": 2.06}}], "agreement_of_the_functionals": {"shifts_whose_sign_they_agree_on": 7, "shifts_whose_sign_they_disagree_on": 0, "their_mean_span": "0.06 eV, or 8% of the shifts' mean size"}, "clean_face's_top_atoms'_binding_energies_in_r²SCAN_eV": ["P bonded to 3 In, 0.0 Å deep: 133.15", "In bonded to 3 P, 0.7 Å deep: 449.51"], "structure": {"about": "In Å, with z along the outward normal. The atoms with lines are numbered, and the rest of the species and the slab's nearest atoms follow.", "cell_ang": [[12.486, 0.0, 0.0], [0.0, 11.772, 0.0], [0.0, 0.0, 23.0]], "atoms": ["Zn1 0.00 0.00 0.00", "C2 2.80 -4.27 0.74", "C3 -0.85 1.29 1.17", "C4 1.37 -4.18 1.23", "C5 0.10 2.10 2.05", "In6 3.22 -3.05 -1.04", "P7 0.98 -1.56 -1.27", "H -0.46 2.77 2.72", "H 0.72 1.46 2.68", "H 0.77 2.73 1.47", "H -1.52 1.96 0.60", "H -1.54 0.70 1.77", "H 0.66 -4.51 0.47", "H 1.20 -4.81 2.11", "H 1.09 -3.16 1.51", "H 3.51 -3.95 1.50", "H 3.06 -5.29 0.46", "In -1.22 -2.72 -1.72", "P 5.13 -1.36 -0.95", "In 1.00 -0.10 -3.37", "P 3.07 -4.45 -3.23", "In -1.09 3.23 -1.63", "P 1.00 4.46 -1.00", "P 5.15 -7.29 -1.00", "P -3.18 4.47 -1.00"]}, "run_times": ["the ground state of a slab in VASP, in PBEsol and then r²SCAN, with its answer to a field (75 atoms): 806 s on 16 vCPUs (Intel Xeon).", "the ground state of a slab in VASP, in PBEsol and then r²SCAN and then HSE06 (75 atoms): 1,529 s on 16 vCPUs (Intel Xeon).", "a core hole of a slab in VASP, in PBEsol and then r²SCAN, 7 runs (75 atoms): 434 to 607 s each on 16 vCPUs (AMD EPYC, Intel Xeon).", "a core hole of a slab in VASP, in PBEsol and then r²SCAN and then HSE06, 7 runs (75 atoms): 999 to 1,256 s each on 16 vCPUs (AMD EPYC, Intel Xeon)."]}